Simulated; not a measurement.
{"property": "hyperfine couplings of a paramagnetic defect, as ESR and ENDOR would see them", "host": "rutile GeO₂", "formula": "GeO2", "defect": "Cr on a site of Ge", "symbol": "Cr_Ge", "charge": 1, "spin_S": "1/2", "method": "Every coupling is calculated by DFT, and not measured, in the plane-wave PAW program VASP 6.6.1 (a patched build), with the tensors as in Szász, Hornos, Marsman and Gali (Phys. Rev. B 88, 075202). Each is under its method's name: the screened hybrid HSE06; DD-PBE0, an unscreened hybrid with a share of 1/ε∞ = 0.249 of exact exchange (with ε∞ from r²SCAN in our DFT code); the meta-GGA r²SCAN; or the GGA PBEsol. With less exact exchange a trapped carrier tends to spread further. The cell has 144 sites, on r²SCAN's lattice from our DFT code, with the Γ point alone, a cutoff of 400 eV and the PAW files Cr_pv, Ge_d_GW and O. The starting structure and the spin came from an earlier search over sites, shapes and spins, in r²SCAN and HSE06 in our DFT code. HSE06 relaxed it at that spin, aiming at forces under 0.05 eV/Å. Each method was then made self-consistent at that one structure and spin, from HSE06's orbitals. The contact term includes VASP's perturbative term for the core's polarisation at Cr and O, which VASP finds with a GGA's potential in every method. It leaves out the frozen core's polarisation at Ge. The calculation is scalar-relativistic, with no spin–orbit coupling, and so has no g shift and no orbital term. It has no vibrations either. Nuclear spins, moments and abundances are from EasySpin's table, after Stone (IAEA INDC(NDS)-0658 and 0650).", "lab_check": "For transition-metal guests' own nuclei, the method missed its check against 28 measured couplings: HSE06's median error in a coupling's size was 39%, with 8 within 30%. DD-PBE0's was 39%, r²SCAN's 51% and PBEsol's 48%. Even the 16 d³ and d⁵ ions of V to Fe, which have little orbital moment, were all too small in size in HSE06, by 30 to 57%. The 5 d⁷ and d⁸ ions of Co, Ni and Cu, whose orbital term is left out, were all too large, by 15 to 216%. For nuclei other than transition-metal guests' own, the method passed its check against 73 measured couplings of 45 centres: HSE06's median error in a coupling's size was 7%, with 65 within 30%. DD-PBE0's was 7%, r²SCAN's 10% and PBEsol's 19%. HSE06's median error in 16 measured quadrupole couplings' sizes was 8%, and 58 of 71 centres had the point group of their source's model. Signs weren't checked, and many of the measured values were read from abstracts or from others' tables. Another 8 measured centres have no finished calculation.", "known_error": "In tests in HSE06 on a few centres, the largest coupling of the atom with the most spin changed by up to 7% in a cell twice as large (5 centres, in SiC, AlN, Si₃N₄ and HfO₂), by up to 3% with a higher cutoff and finer grids (9 centres), and by under 1% when relaxed further (10). In the first two of those tests, weaker couplings changed by up to 11% and 6%. All of those were at the Γ point. For five more centres in smaller cells of InGaZnO₄, In₂O₃ and ZnO, three of them at a mean-value point, the higher cutoff and finer grids changed none by over 4%. In narrower gaps the spin reaches further, and the errors are larger: for Se⁺ in Si, in PBEsol, 512 sites on a mesh changed the nearest Si's coupling by about 20%, and a weaker one by over a factor of two. Each PAW file was tested on a few small radicals or free ions, against all-electron X2C in PySCF in the same functional, with the coupling's operator by our own code. Each isotope below has VASP's error in a for the worst test with s-like spin, and for the worst with pure p or d spin, whose a comes from polarisation alone, where there was such a test. Those errors are percentages of the all-electron HSE06 value, and a positive one lies on the side away from zero. With p or d spin, much of r²SCAN's and PBEsol's difference from HSE06 in a is this error in the core's treatment, so b and the atoms' spins compare the functionals more fairly. The field gradients weren't tested in that way. Quadrupole couplings of B, Zn, Ga, Ge and In may be somewhat off. Searching 47 defects again, with three times the random moves, found a state that was over 0.1 eV lower at 5 of their 154 stable charges (3%), all in oxides.", "definitions": "Couplings are for H = S·A·I, with the state's whole spin S, and include the sign of the isotope's magnetic moment. The isotropic part a is the contact term. The axial part b is half of the dipolar principal value of largest size, so an axial tensor has a + 2b along its axis and a − b across it. At g = 2, 28.0 MHz splits a line by 1 mT. Vzz is the electric field gradient's principal value of largest size, and η is |Vxx − Vyy|/|Vzz|. In the methods other than HSE06, b and Vzz are from the principal values whose axes lie nearest to HSE06's. An atom's spin is the net spin, in electrons, of all the space that is nearer to it than to any other atom, so a vacancy's is shared among its neighbours. The parts by angular momentum are those within its PAW sphere, which misses much of a diffuse orbital and can take in some of a neighbour's. Places are in Å from the defect's middle. They and the axes are in the Cartesian frame of the primitive cell below. A small v is a vacancy.", "notes": ["For Cr in r²SCAN we replaced the core term by that atom's d spin times the ratio of the two in the other methods. ", "Spin lies in the d shell of Cr. Except in high-spin d⁵ and octahedral d³, the missing orbital term can change its couplings by up to a factor of three, or even their sign."], "structure_in_HSE06": {"in_words": "One Cr lies on a 6-fold site of Ge, with 6 O at 1.84 to 1.88 Å.", "atoms_as_element_x_y_z_spin": ["Cr 0.00 0.00 0.00 1.29", "O -0.84 -0.84 -1.41 -0.06", "O -0.84 -0.84 1.41 -0.06", "O 0.84 0.84 -1.41 -0.06", "O 0.84 0.84 1.41 -0.06", "O 1.32 -1.32 0.00 -0.03", "O -1.33 1.33 0.00 -0.03"]}, "spin_on_all_atoms_by_element": {"HSE06": {"Cr": 1.29, "Ge": 0.04, "O": -0.33}, "DD-PBE0": {"Cr": 1.28, "Ge": 0.04, "O": -0.32}, "r²SCAN": {"Cr": 1.25, "Ge": 0.04, "O": -0.3}, "PBEsol": {"Cr": 1.09, "Ge": 0.04, "O": -0.14}}, "isotopes": {"⁵³Cr": {"I": "3/2", "γ/2π_MHz/T": -2.411, "Q_barn": -0.15, "natural_abundance_percent": 9.501, "tests_on_radicals": {"with pure d spin": {"all_electron_a_in_HSE06_MHz": 62.9, "VASP's_error_percent": {"HSE06": 1, "r²SCAN": 27, "PBEsol": 7}}}}, "¹⁷O": {"I": "5/2", "γ/2π_MHz/T": -5.774, "Q_barn": -0.0256, "natural_abundance_percent": 0.038, "tests_on_radicals": {"with s-like spin": {"all_electron_a_in_HSE06_MHz": -275, "VASP's_error_percent": {"HSE06": 3, "r²SCAN": 15, "PBEsol": 6}}, "with pure p spin": {"all_electron_a_in_HSE06_MHz": -58.8, "VASP's_error_percent": {"HSE06": 5, "r²SCAN": 69, "PBEsol": 19}}, "VASP's_error_in_b_in_HSE06_percent": 2}}, "⁷³Ge": {"I": "9/2", "γ/2π_MHz/T": -1.49, "Q_barn": -0.19, "natural_abundance_percent": 7.73, "tests_on_radicals": {"with s-like spin": {"all_electron_a_in_HSE06_MHz": -209, "VASP's_error_percent": {"HSE06": -3, "r²SCAN": -4, "PBEsol": 0}}, "with pure p spin": {"all_electron_a_in_HSE06_MHz": -60.2, "VASP's_error_percent": {"HSE06": -12, "r²SCAN": -18, "PBEsol": 1}}, "VASP's_error_in_b_in_HSE06_percent": -1}}}, "about_the_shells": "No symmetry was imposed on the runs. The approximate point group has those of the crystal's operations that keep the nearby atoms within 0.07 Å (0.2 Å in a flexible network, if its bonds match), and the main spins and their couplings within 15%, in HSE06 or on a mesh if one was run. Spins and tensors are averaged over it, since the supercell and its k-point often have less symmetry than the defect. Where they split like nuclei by more than that, the group found is too low. A shell is the nuclei of one element that lie about as far from the defect's middle and whose principal values match within about 5% of the largest, by symmetry or by chance. Its values are their mean, and its place, neighbours and axis are those of one of them. Only the defect's own atoms, those with the most spin and the most strongly coupled are given, and none that lies nearly as close to the defect's image in the next cell. The values are for one frozen structure, whose spin can be gathered on fewer atoms than ESR finds. A real centre that hops or tunnels between like distortions shows their average, and one on another of the host's sites may differ.", "approximate_point_group": "D2h", "shells": [{"nucleus": "⁵³Cr", "count": 1, "role": "the defect's own and the one with the most spin in HSE06", "place_Å": "0.00 0.00 0.00", "neighbours": "6 O at 1.84 to 1.88 Å", "spin_on_each_atom": {"HSE06": 1.29, "DD-PBE0": 1.285, "r²SCAN": 1.251, "PBEsol": 1.093}, "spin_in_its_sphere_in_HSE06": {"s": 0.013, "p": 0.02, "d": 1.284}, "isotropic_a_MHz": {"HSE06": 29.7, "DD-PBE0": 30.1, "r²SCAN": 19.3, "PBEsol": 26.7}, "core's_part_of_a_in_HSE06_MHz": 75.2, "axial_b_MHz": {"HSE06": 24.9, "DD-PBE0": 24.9, "r²SCAN": 22.7, "PBEsol": 24.1}, "principal_values_in_HSE06_MHz": [79.5, 9.95, -0.24], "axis_of_b_in_HSE06": "0.71 -0.71 0.00", "quadrupole_coupling_eQVzz/h_MHz": {"HSE06": -39.7, "DD-PBE0": -39.8, "r²SCAN": -35.7, "PBEsol": -34.2}, "η_in_HSE06": 0.26}, {"nucleus": "¹⁷O", "count": 4, "place_Å": "-0.84 -0.84 -1.41", "from_the_nearest_atom_with_the_most_spin_Å": 1.84, "neighbours": "1 Cr at 1.84 Å and 2 Ge at 1.90 to 1.96 Å", "spin_on_each_atom": {"HSE06": -0.06, "DD-PBE0": -0.059, "r²SCAN": -0.046, "PBEsol": -0.021}, "spin_in_its_sphere_in_HSE06": {"s": -0.002, "p": -0.063}, "isotropic_a_MHz": {"HSE06": 9.43, "DD-PBE0": 9.19, "r²SCAN": 6.9, "PBEsol": 3.83}, "core's_part_of_a_in_HSE06_MHz": -10.2, "axial_b_MHz": {"HSE06": 11.0, "DD-PBE0": 11.0, "r²SCAN": 9.85, "PBEsol": 6.15}, "principal_values_in_HSE06_MHz": [31.5, -6.18, 2.99], "axis_of_b_in_HSE06": "0.71 -0.71 0.00", "quadrupole_coupling_eQVzz/h_MHz": {"HSE06": 3.63, "DD-PBE0": 3.62, "r²SCAN": 3.53, "PBEsol": 3.46}, "η_in_HSE06": 0.19}, {"nucleus": "⁷³Ge", "count": 2, "place_Å": "0.00 0.00 2.89", "from_the_nearest_atom_with_the_most_spin_Å": 2.89, "neighbours": "6 O at 1.86 to 1.90 Å", "spin_on_each_atom": {"HSE06": 0.011, "DD-PBE0": 0.011, "r²SCAN": 0.013, "PBEsol": 0.014}, "spin_in_its_sphere_in_HSE06": {"s": 0.007, "p": 0.007, "d": 0.001}, "isotropic_a_MHz": {"HSE06": -22.6, "DD-PBE0": -22.6, "r²SCAN": -29.7, "PBEsol": -34.7}, "axial_b_MHz": {"HSE06": -0.76, "DD-PBE0": -0.76, "r²SCAN": -0.79, "PBEsol": -0.87}, "principal_values_in_HSE06_MHz": [-24.2, -21.9, -21.8], "axis_of_b_in_HSE06": "0.00 0.00 1.00", "quadrupole_coupling_eQVzz/h_MHz": {"HSE06": 14.6, "DD-PBE0": 14.6, "r²SCAN": 13.7, "PBEsol": 13.4}, "η_in_HSE06": 0.23}, {"nucleus": "¹⁷O", "count": 2, "place_Å": "-1.33 1.33 0.00", "from_the_nearest_atom_with_the_most_spin_Å": 1.88, "neighbours": "1 Cr at 1.88 Å and 2 Ge at 1.91 Å", "spin_on_each_atom": {"HSE06": -0.029, "DD-PBE0": -0.028, "r²SCAN": -0.03, "PBEsol": -0.021}, "spin_in_its_sphere_in_HSE06": {"s": -0.001, "p": -0.031}, "isotropic_a_MHz": {"HSE06": 3.03, "DD-PBE0": 2.91, "r²SCAN": 2.91, "PBEsol": 1.93}, "core's_part_of_a_in_HSE06_MHz": -4.89, "axial_b_MHz": {"HSE06": -2.23, "DD-PBE0": -2.21, "r²SCAN": -2.05, "PBEsol": -1.25}, "principal_values_in_HSE06_MHz": [6.42, 4.1, -1.43], "axis_of_b_in_HSE06": "0.00 0.00 1.00", "quadrupole_coupling_eQVzz/h_MHz": {"HSE06": 5.94, "DD-PBE0": 5.93, "r²SCAN": 5.61, "PBEsol": 5.42}, "η_in_HSE06": 0.23}, {"nucleus": "¹⁷O", "count": 4, "place_Å": "-1.35 1.35 2.86", "from_the_nearest_atom_with_the_most_spin_Å": 3.44, "neighbours": "3 Ge at 1.88 to 1.90 Å", "spin_on_each_atom": {"HSE06": 0.0, "DD-PBE0": 0.001, "r²SCAN": 0.001, "PBEsol": 0.004}, "isotropic_a_MHz": {"HSE06": -2.46, "DD-PBE0": -2.47, "r²SCAN": -3.14, "PBEsol": -3.9}, "core's_part_of_a_in_HSE06_MHz": -0.02, "axial_b_MHz": {"HSE06": -0.71, "DD-PBE0": -0.71, "r²SCAN": -0.86, "PBEsol": -1.09}, "principal_values_in_HSE06_MHz": [-3.89, -2.1, -1.39], "axis_of_b_in_HSE06": "-0.71 0.71 -0.03", "quadrupole_coupling_eQVzz/h_MHz": {"HSE06": 8.07, "DD-PBE0": 8.06, "r²SCAN": 7.87, "PBEsol": 7.83}, "η_in_HSE06": 0.13}, {"nucleus": "⁷³Ge", "count": 4, "place_Å": "2.23 2.23 -1.43", "from_the_nearest_atom_with_the_most_spin_Å": 3.46, "neighbours": "6 O at 1.87 to 1.96 Å", "spin_on_each_atom": {"HSE06": 0.003, "DD-PBE0": 0.003, "r²SCAN": 0.003, "PBEsol": 0.003}, "spin_in_its_sphere_in_HSE06": {"s": 0.001, "p": 0.002, "d": 0.001}, "isotropic_a_MHz": {"HSE06": -3.14, "DD-PBE0": -3.12, "r²SCAN": -4.26, "PBEsol": -4.82}, "axial_b_MHz": {"HSE06": -0.25, "DD-PBE0": -0.25, "r²SCAN": -0.27, "PBEsol": -0.27}, "principal_values_in_HSE06_MHz": [-3.63, -2.9, -2.89], "axis_of_b_in_HSE06": "0.69 0.69 -0.21", "quadrupole_coupling_eQVzz/h_MHz": {"HSE06": -21.0, "DD-PBE0": -21.0, "r²SCAN": -19.0, "PBEsol": -17.9}, "η_in_HSE06": 0.97}, {"nucleus": "⁷³Ge", "count": 4, "place_Å": "2.21 -2.21 -1.45", "from_the_nearest_atom_with_the_most_spin_Å": 3.44, "neighbours": "6 O at 1.86 to 1.92 Å", "spin_on_each_atom": {"HSE06": 0.001, "DD-PBE0": 0.001, "r²SCAN": 0.001, "PBEsol": 0.001}, "spin_in_its_sphere_in_HSE06": {"s": 0.001, "p": 0.001}, "isotropic_a_MHz": {"HSE06": -2.17, "DD-PBE0": -2.15, "r²SCAN": -2.05, "PBEsol": -1.02}, "axial_b_MHz": {"HSE06": -0.13, "DD-PBE0": -0.13, "r²SCAN": -0.12, "PBEsol": -0.09}, "principal_values_in_HSE06_MHz": [-2.42, -2.05, -2.04], "axis_of_b_in_HSE06": "0.61 -0.61 -0.51", "quadrupole_coupling_eQVzz/h_MHz": {"HSE06": 16.2, "DD-PBE0": 16.2, "r²SCAN": 15.1, "PBEsol": 14.8}, "η_in_HSE06": 0.3}, {"nucleus": "¹⁷O", "count": 4, "place_Å": "3.05 1.36 0.00", "from_the_nearest_atom_with_the_most_spin_Å": 3.34, "neighbours": "3 Ge at 1.87 to 1.92 Å", "spin_on_each_atom": {"HSE06": -0.002, "DD-PBE0": -0.002, "r²SCAN": -0.003, "PBEsol": -0.001}, "spin_in_its_sphere_in_HSE06": {"p": -0.002}, "isotropic_a_MHz": {"HSE06": -0.66, "DD-PBE0": -0.67, "r²SCAN": -0.61, "PBEsol": -0.9}, "core's_part_of_a_in_HSE06_MHz": -0.32, "axial_b_MHz": {"HSE06": -0.2, "DD-PBE0": -0.2, "r²SCAN": -0.25, "PBEsol": -0.23}, "principal_values_in_HSE06_MHz": [-1.07, -0.65, -0.28], "quadrupole_coupling_eQVzz/h_MHz": {"HSE06": 7.98, "DD-PBE0": 7.96, "r²SCAN": 7.78, "PBEsol": 7.75}, "η_in_HSE06": 0.04}], "agreement_between_methods": {"about": "Each is against HSE06. The overlap is 1 − Σ|s − s′|/Σ(|s| + |s′|) over all atoms, and is 1 where their spins are the same. The counts and the mean are over the shells above that have a principal value of 5 MHz or more in HSE06, and the mean is of the changes' sizes, in the principal value whose axis lies nearest to that of HSE06's largest. DD-PBE0 has nearly HSE06's share of exact exchange in this host, so their agreement is little test.", "DD-PBE0": {"overlap_of_the_atoms'_spins": 1.0, "shells_with_the_same_sign_of_a": "4 of 4", "same_strongest_shell": true, "mean_change_in_the_largest_principal_value_percent": 1}, "r²SCAN": {"overlap_of_the_atoms'_spins": 0.96, "shells_with_the_same_sign_of_a": "4 of 4", "same_strongest_shell": true, "mean_change_in_the_largest_principal_value_percent": 17}, "PBEsol": {"overlap_of_the_atoms'_spins": 0.86, "shells_with_the_same_sign_of_a": "4 of 4", "same_strongest_shell": true, "mean_change_in_the_largest_principal_value_percent": 32}}, "host_crystal": {"space_group": "P4_2/mnm", "primitive_cell_Å": ["0.0000 0.0000 2.8701", "4.4116 0.0000 0.0000", "0.0000 4.4116 0.0000"], "supercell_matrix": [[3, 0, 2], [-3, 2, 0], [-3, 0, 2]], "nearest_image_Å": 12.3}, "run_times": ["a rough start in PBEsol or PBEsol+U, an HSE06 relaxation, and the couplings in HSE06 and then in the three other methods, in VASP (144 atoms): 37,096 s on 16 vCPUs (AMD EPYC)."]}